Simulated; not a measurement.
{"formula": "BaAg2Sn2", "space_group": "P4/nmm", "property": "plasma frequency and Fermi velocity", "method": {"name": "r²SCAN", "program": "The DFT code and BoltzTraP2 26.3.1", "known_error": "In our tests on 28 metals, its plasma frequencies missed the measured ones by 13% in the median and were mostly too high, most of all in the magnets Fe and FeSn, at 1.7 and 2.6 times the measured."}, "notes": ["BoltzTraP2 interpolated the bands from 3410 irreducible k-points. The sums over the Fermi surface are at 300 K, without spin–orbit coupling. The plasma frequency is Drude's, unscreened. All electrons are taken to have one mean free path λ, which isn't calculated. Correlations that make electrons heavier are left out."], "values": {"plasma_frequency_eV": 4.92, "rms_fermi_velocity_1e5_m_per_s": 7.55, "resistivity_times_mean_free_path_1e-16_ohm_m2": 15.8, "lowest_plasma_frequency_eV": 3.81, "highest_plasma_frequency_eV": 5.38, "resistivity_times_mean_free_path_along_best_axis_1e-16_ohm_m2": 13.1, "resistivity_times_mean_free_path_along_worst_axis_1e-16_ohm_m2": 26.4}, "structure": {"origin_choice": 2, "cell": {"a": 4.823, "c": 11.547}, "sites": [["Ba", "2c", 0.25, 0.25, 0.2446], ["Ag", "2a", 0.75, 0.25, 0], ["Ag", "2c", 0.25, 0.25, 0.6339], ["Sn", "2b", 0.75, 0.25, 0.5], ["Sn", "2c", 0.25, 0.25, 0.8745]], "relaxed_in": "r²SCAN", "starting_structure": "a calculated one from the Open Quantum Materials Database"}, "ground_state": {"method": "r²SCAN", "program": "dft", "energy_above_hull_meV_per_atom": 26, "magnetic_order": "none"}, "notes_on_the_results": {"notes": ["The plasma frequency is 5.38 eV in the ab plane and 3.81 along c, with a root mean square of 4.92. On their own k-mesh, these sums have 0.44 states per eV and atom at the Fermi level.", "The resistivity times λ is 13.1 × 10⁻¹⁶ Ω m² in the ab plane and 26.4 along c, with a harmonic mean of 15.8.", "The remaining notes are on the crystal's structure and ground state.", "The crystal lies 26 meV per atom above another structure of this formula, a measured one (COD 7209364) in space group I4/mmm."]}, "run_times": {"this_property": ["r²SCAN single point with band energies (10 atoms, 192 k-points, bands at 40 k-points): 30 s on 4 vCPUs (Intel Xeon).", "r²SCAN single point with band energies, 12 runs (10 atoms, 192 k-points): from 8 s (bands at 90 k-points) to 2.4 min (bands at 1,260 k-points) on 16 vCPUs, summing to 8.8 min.", "BoltzTraP2, band interpolation and Boltzmann transport, 5 runs (10 atoms): from 4 s (5 bands, 40 irreducible k-points) to 14 s (6 bands, 1,260 irreducible k-points) on 4 vCPUs (AMD EPYC), summing to 36 s.", "BoltzTraP2, band interpolation and Boltzmann transport (10 atoms, 6 bands, 3,410 irreducible k-points): 64 s on 32 vCPUs (AMD EPYC).", "Together these used 3.0 vCPU-hours."]}}